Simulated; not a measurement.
{"formula": "SrCl2", "space_group": "Fm-3m", "property": "the electronic permittivity and Born charges in a chosen functional, on the same structure", "method": {"name": "the electrons' response, starting from the crystal as relaxed in r²SCAN+rVV10", "program": "our DFT code", "settings": {"functional": "r2scan"}, "run_in": "r²SCAN", "as_run": ["Our DFT code calculated the response to a field by perturbation theory in r²SCAN, on the structure from r²SCAN+rVV10."], "by_quantity": ["birefringence: r²SCAN, on the structure from r²SCAN+rVV10, of the electrons alone, at long wavelengths; in size", "electronic permittivity: r²SCAN, on the structure from r²SCAN+rVV10", "refractive index: r²SCAN, on the structure from r²SCAN+rVV10, of the electrons alone, at long wavelengths"], "in_general": "Perturbation theory in the chosen functional, with no U, gives the electrons' response to a uniform field, with local fields and exchange and correlation. The structure and magnetic order stay the ground state's, so a difference between functionals is the electrons' alone. Against about 20 crystals' measurements, the mean permittivity in PBEsol was typically 10% high, in r²SCAN 4% high and in HSE06 2% off, more at narrow gaps. Our DFT code, or in a repeat VASP, gives the permittivity and the Born charges, and our own scripts impose the crystal's symmetry and the charges' sum rule, and take square roots for the indices."}, "notes": ["Our DFT code calculated the response to a field by perturbation theory in r²SCAN, on the structure from r²SCAN+rVV10."], "values": {"electronic_permittivity_in_r²SCAN": 2.79, "refractive_index_in_r²SCAN": 1.671, "birefringence_in_r²SCAN": 0}, "structure": {"cell": {"a": 6.95}, "sites": [["Sr", "4a", 0, 0, 0], ["Cl", "8c", 0.25, 0.25, 0.25]], "relaxed_in": "r²SCAN+rVV10", "starting_structure": "a measured one from the Crystallography Open Database"}, "notes_on_the_results": {"notes": ["Electronic permittivity ε∞, with the ions held: 2.79. Well below the gap and above the vibrations, the mean gives a refractive index of 1.671.", "Born charges in e, as means over directions: Sr +2.46, Cl −1.23."]}, "run_times": {"this_calculation": ["Our DFT code, r²SCAN single point (3 atoms, 5×5×5 k-mesh): 1 s on 4 vCPUs (Intel Xeon).", "Our DFT code, r²SCAN DFPT permittivity and Born charges with their ground state (3 atoms, 5×5×5 k-mesh): 3 s on 4 vCPUs (Intel Xeon).", "Together these used 16 vCPU-seconds."]}}